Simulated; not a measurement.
{"title": "First ligand exchange, on hydroxylated monoclinic HfO₂(-111), with 2.3 terminal OH and 2.3 bridging OH per nm²: MoOCl₄ binds at O–H and loses Cl as HCl", "sort": "first ligand exchange", "process": "Steps of this sort occur in a precursor's half-cycle of atomic layer deposition. These molecules and this surface are one of many combinations that were calculated for comparison, and need not be a working process.", "equation": "O–H* + MoOCl₄ → O–MoOCl₃* + HCl", "notation": "A star marks what is bound to the surface.", "surface": "hydroxylated monoclinic HfO₂(-111), with 2.3 terminal OH and 2.3 bridging OH per nm²", "molecules": ["MoOCl₄, tetrachlorooxomolybdenum", "HCl, hydrogen chloride"], "series": [{"series": "on several surfaces: MoOCl₄ binds at X–H and loses Cl as HCl", "what_changes": "the surface", "here": "hydroxylated monoclinic HfO₂(-111), with 2.3 terminal OH and 2.3 bridging OH per nm²"}, {"series": "on hydroxylated monoclinic HfO₂(-111), with 2.3 terminal OH and 2.3 bridging OH per nm²: MOCl₄ binds at O–H and loses Cl as HCl", "what_changes": "the central atom M", "here": "Mo"}, {"series": "on hydroxylated monoclinic HfO₂(-111), with 2.3 terminal OH and 2.3 bridging OH per nm²: a precursor of Mo binds at O–H and loses Cl as HCl", "what_changes": "the rest of the precursor", "here": "MoOCl₄"}], "method": {"slab": "The slab was cut from the bulk crystal, with 3 trilayers, of which the lowest is held. Water was split on it, at places that were sought with the learned potential PET-MAD and ranked in r²SCAN+rVV10. Its back has the same ending, which is held too. The cell has r²SCAN+rVV10's own lattice constants. A terminal OH can lean over to bridge two Hf at almost no change of energy, so an adsorbate can move it. On the like face of ZrO₂ every OH is bridging. For this record DFT relaxed all but the 45 held atoms of the slab's 126 (Hf₃₆H₁₂O₇₈), in a periodic cell of 11.87 by 12.09 Å at 114° (1.31 nm²) that is 27.5 Å high.", "dft": "Plane-wave PAW DFT in our DFT code, with a cutoff of 540 eV (around which the plane waves fade out), the Γ point alone, Gaussian smearing of 0.01 eV and a dipole correction. Each gas is one molecule in a box, at the same cutoff. Structures were converged on r²SCAN+rVV10's own forces, to 0.03 eV/Å unless a doubt says otherwise, by our optimiser, in which a learned potential only chooses the next point. Each energy is then a single point with a search for lower electronic states, magnetic ones included. The values in HSE06-D3(BJ), rev-vdW-DF2 and RPBE are such single points on r²SCAN+rVV10's structures, and not those methods' own minima or saddles. RPBE has no dispersion term, so can put a state that dispersion binds, as it does a large adsorbed molecule, far too high.", "search": "Paths were searched with the potential PET-MAD (PET-MAD-S 1.6, learned from r²SCAN without spin), with D3(BJ) added. From 26 choices of reacting atoms it relaxed 278 poses with the bonds half made, tried to climb from 46 of them to saddles, and drove the bonds from 20 other starts, and found 15 paths, repeats included. The choices were of these sorts: at an OH bonded to one Hf, with that group's own hydrogen; at an OH bonded to two Hf, with that group's own hydrogen; at an OH bonded to two Hf, with the proton of a neighbour, an OH bonded to one Hf; at an OH bonded to one Hf, with the proton of a neighbour, an OH bonded to two Hf; at an O atom bonded to three Hf, with the proton of a neighbour, an OH bonded to two Hf; at an O atom bonded to three Hf, with the proton of a neighbour, an OH bonded to one Hf; at an OH bonded to one Hf, with that group's own hydrogen, from a start that also touches an O atom bonded to three Hf; at an OH bonded to two Hf, with that group's own hydrogen, from a start that also touches an OH bonded to one Hf; and 2 more. A second learned potential made 185 further searches for saddles and relaxed 200 poses of the adsorbed gas. 8 of the lowest paths were then tried in DFT. The record gives one that runs downhill from the gas if there is one, and otherwise the lowest, preferring those without side reactions. Each saddle has a negative curvature in DFT, and was followed down on both sides. A lower path, or another reaction altogether, may exist. Any barrier between the gas and the path's start wasn't searched for in DFT.", "zero_point_terms": "They are harmonic, from the vibrations of 9 atoms at and around the reacting bonds, with all the others held. Each is for r²SCAN+rVV10's own states, and needn't suit a method whose value is between others.", "warnings": "The optimiser's points go through the program's interface for dynamics, which can warn of a trajectory's energy whenever the search jumps to an unrelated structure. A real change of electronic state at a given structure shows against its single point, and is then listed as a doubt."}, "known_errors": ["This sort of step missed our check against measurements. Against 4 measured apparent activation energies, of silanes with silica's OH and of water with Al–CH₃, with zero-point terms added, r²SCAN+rVV10 was off by 0.27 eV on average (31% of their mean size), and too low in 2. On the same structures the error was 0.26 eV (30%) in HSE06-D3(BJ), 0.28 eV (33%) in rev-vdW-DF2, 0.48 eV (56%) in RPBE. Of 5 differences over 0.3 eV between those cases, r²SCAN+rVV10 had the right sign in 3, and was off by 0.45 eV (55%) on average. One reference was measured in supercritical CO₂, and one is our slope through two measured rates. No barrier of a metal precursor, or on a nitride, was checked. As a rough test of energies, one molecule's ligand exchanges in r²SCAN+rVV10 released this share of a whole cycle's measured heat, which includes the film's condensation: 72% for Al₂O₃.", "In 97 random steps of this kind, searched with one potential, a second search with twice the tries found a path more than 0.1 eV lower, or one with no barrier, in 16, where barriers averaged 0.9 eV. Three slower ones hadn't ended, and neither search can find a mechanism that wasn't among its routes.", "On our structures, mostly of non-metals, VASP's single points repeated 133 of r²SCAN+rVV10's barriers to 0.008 eV on average (1% of their mean size), and 159 reaction energies to 0.012 eV (1%). A finer k-mesh moved such values by under 0.01 eV on average (under 1%), and by 0.17 eV at most.", "Energies are electronic ones, extrapolated to no smearing, with no zero-point, thermal or entropy terms and no spin–orbit coupling. They hold for this slab and coverage, and the slab's size wasn't varied for this case."], "doubts": ["Some of these results are doubtful; see the notes after them."], "reacting_bonds": {"site_and_mechanism": "at an OH bonded to one Hf, with that group's own hydrogen", "bonds_to_form": ["H124–Cl129", "Mo127–O121"], "bonds_to_break": ["O121–H124"], "bonds_free_to_break_or_stay": ["Mo127–Cl129"]}, "outcome": "One saddle was found on the path.", "values": [{"quantity": "barrier", "definition": "The energy of the saddle less that of the adsorbed complex. The path itself starts 0.26 eV above the latter, and no barrier between those two was calculated.", "eV": {"r²SCAN+rVV10": 0.93, "HSE06-D3(BJ)": 0.83, "rev-vdW-DF2": 0.92, "RPBE": 0.89}, "agreement": "The slab's 3 methods with dispersion span 0.10 eV, or 11% of r²SCAN+rVV10's value.", "zero_point_term_to_add_eV": {"r²SCAN+rVV10": -0.14}}, {"quantity": "saddle's energy from the gas"}, {"quantity": "reverse barrier", "definition": "The energy of the saddle less that of the path's end.", "eV": {"r²SCAN+rVV10": 1.25, "HSE06-D3(BJ)": 1.18, "rev-vdW-DF2": 1.1, "RPBE": 0.59}, "agreement": "The slab's 3 methods with dispersion span 0.15 eV, or 12% of r²SCAN+rVV10's value.", "zero_point_term_to_add_eV": {"r²SCAN+rVV10": -0.03}}, {"quantity": "adsorption energy", "definition": "The energy of the adsorbed complex less that of the reactants apart. It's negative where the gas binds, before it reacts. Only places near the reacting sites were searched.", "eV": {"r²SCAN+rVV10": -1.93, "HSE06-D3(BJ)": -2.02, "rev-vdW-DF2": -1.61, "RPBE": -0.26}, "agreement": "The slab's 3 methods with dispersion agree on the sign, and span 0.41 eV, or 21% of r²SCAN+rVV10's value. RPBE, without dispersion, has the same sign as r²SCAN+rVV10.", "zero_point_term_to_add_eV": {"r²SCAN+rVV10": 0.04}}, {"quantity": "reaction energy", "definition": "The energy of the products apart less that of the reactants apart. It's negative where the step releases energy. The surface after was relaxed from this path's end, and may not be in its lowest form.", "eV": {"r²SCAN+rVV10": -1.66, "HSE06-D3(BJ)": -1.92, "rev-vdW-DF2": -1.32, "RPBE": -0.11}, "agreement": "The slab's 3 methods with dispersion agree on the sign, and span 0.60 eV, or 36% of r²SCAN+rVV10's value. RPBE, without dispersion, has the same sign as r²SCAN+rVV10.", "zero_point_term_to_add_eV": {"r²SCAN+rVV10": -0.1}}, {"quantity": "reaction energy to the lowest product found", "definition": "The same equation's energy, to the lowest product of a separate search over sites and conformers, which a learned potential proposed and DFT relaxed. No path to that product was calculated. This case's series take this value. Its route or site, before it relaxed: at an OH bonded to one Hf, with the proton of a neighbour, an OH bonded to two Hf. In it O115 is bonded to H124, Hf108 and Hf92; O121 is bonded to Mo127; H124 is bonded to O115; Mo127 is bonded to O128, O121, O109, Cl130, Cl131 and Cl132. It's the lower of the two in r²SCAN+rVV10, but in RPBE the product of the plain reaction energy lies lower.", "eV": {"r²SCAN+rVV10": -1.74, "HSE06-D3(BJ)": -1.99, "rev-vdW-DF2": -1.37, "RPBE": -0.08}, "agreement": "The slab's 3 methods with dispersion agree on the sign, and span 0.62 eV, or 36% of r²SCAN+rVV10's value. RPBE, without dispersion, has the same sign as r²SCAN+rVV10."}, {"quantity": "reaction energy before anything leaves", "definition": "The energy of the path's end less that of the reactants apart.", "eV": {"r²SCAN+rVV10": -2.24, "HSE06-D3(BJ)": -2.37, "rev-vdW-DF2": -1.79, "RPBE": 0.04}, "agreement": "The slab's 3 methods with dispersion agree on the sign, and span 0.58 eV, or 26% of r²SCAN+rVV10's value. RPBE, without dispersion, has the opposite sign to r²SCAN+rVV10.", "zero_point_term_to_add_eV": {"r²SCAN+rVV10": -0.06}}, {"quantity": "desorption energy of what leaves", "definition": "The energy of the products apart less that of the path's end. It includes the surface's relaxation afterwards, and no barrier to it was searched for.", "eV": {"r²SCAN+rVV10": 0.59, "HSE06-D3(BJ)": 0.45, "rev-vdW-DF2": 0.48, "RPBE": -0.15}, "agreement": "The slab's 3 methods with dispersion agree on the sign, and span 0.14 eV, or 24% of r²SCAN+rVV10's value. RPBE, without dispersion, has the opposite sign to r²SCAN+rVV10.", "zero_point_term_to_add_eV": {"r²SCAN+rVV10": -0.04}}], "rate_constants": {"about": "log₁₀ of rates in s⁻¹ over one saddle at one site, by harmonic transition-state theory. Each takes its method's energies, and r²SCAN+rVV10's quantum vibrations of the atoms that the zero-point terms cover, with those under 50 cm⁻¹ raised to that. The spread is that of the methods with dispersion. It isn't the whole error, since tunnelling, other paths, anharmonic motion and the other atoms' entropy are left out. None is given where a barrier is too low for the theory, or from a molecule that the method binds by under 3kT. They haven't been checked against measurements, and aren't rates of growth or etching.", "tables": [{"of": "From the adsorbed complex over the saddle. The molecule can desorb instead, so this doesn't rank gases by how readily they react.", "rates": [{"celsius": 100, "log10_per_second": {"r²SCAN+rVV10": 2.1, "HSE06-D3(BJ)": 3.5, "rev-vdW-DF2": 2.3, "RPBE": 2.6}, "spread_in_decades": 1.4}, {"celsius": 200, "log10_per_second": {"r²SCAN+rVV10": 4.4, "HSE06-D3(BJ)": 5.5, "rev-vdW-DF2": 4.5, "RPBE": 4.8}, "spread_in_decades": 1.1}, {"celsius": 300, "log10_per_second": {"r²SCAN+rVV10": 5.9, "HSE06-D3(BJ)": 6.8, "rev-vdW-DF2": 6.0, "RPBE": 6.3}, "spread_in_decades": 0.9}, {"celsius": 400, "log10_per_second": {"r²SCAN+rVV10": 7.0, "HSE06-D3(BJ)": 7.7, "rev-vdW-DF2": 7.1, "RPBE": 7.3}, "spread_in_decades": 0.7}]}, {"of": "Backwards from the path's end over the saddle. The molecule can desorb instead, so this doesn't rank gases by how readily they react.", "rates": [{"celsius": 100, "log10_per_second": {"r²SCAN+rVV10": -3.3, "HSE06-D3(BJ)": -2.4, "rev-vdW-DF2": -1.4, "RPBE": null}, "spread_in_decades": 1.9}, {"celsius": 200, "log10_per_second": {"r²SCAN+rVV10": 0.2, "HSE06-D3(BJ)": 0.9, "rev-vdW-DF2": 1.7, "RPBE": null}, "spread_in_decades": 1.5}, {"celsius": 300, "log10_per_second": {"r²SCAN+rVV10": 2.5, "HSE06-D3(BJ)": 3.1, "rev-vdW-DF2": 3.8, "RPBE": null}, "spread_in_decades": 1.3}, {"celsius": 400, "log10_per_second": {"r²SCAN+rVV10": 4.1, "HSE06-D3(BJ)": 4.6, "rev-vdW-DF2": 5.2, "RPBE": null}, "spread_in_decades": 1.1}]}]}, "notes": ["HSE06-D3(BJ)'s values are less sure, since the program warned of the surface after the step (dispersion reference change)."], "states": {"about": "All of these are r²SCAN+rVV10's, unless a key names another method. An atom's number is its place in the cell, and a bonded neighbour is any atom within about 1.3 times the sum of the covalent radii, which at a saddle can be a mere contact. Energies count from the surface before the step, with any arriving gas far away. An imaginary wavenumber is from DFT's curvature along a direction that the optimiser's model gave, so its size is a lower limit. Stiff vibrations are the harmonic ones above 1300 cm⁻¹, of the atoms around the reacting bonds alone. A slab's gap and edges are those of the whole thin slab at its k-points, surface states and underside included, so they aren't the material's own. Where a molecule has no bound empty level, its LUMO is a state of its box. The dipole is the whole cell's, and is positive where its positive end is on top.", "in_order": [{"state": "the surface before the step", "is": "a minimum", "lengths_Å": {"O121–H124": 0.96}, "stiff_vibrations_per_cm": [3842], "bonded_neighbours_Å": {"O121": "H124 0.96, Hf97 2.03", "H124": "O121 0.96"}, "bader_charges_e": {"O121": -1.25, "H124": 0.57}, "gap_eV": {"r²SCAN+rVV10": 4.86, "HSE06-D3(BJ)": 5.98}, "band_edges_from_the_vacuum_eV": {"r²SCAN+rVV10": {"highest_filled": -7.01, "lowest_empty": -2.15}, "HSE06-D3(BJ)": {"highest_filled": -7.74, "lowest_empty": -1.76}}, "dipole_e_Å": 0.01}, {"state": "the arriving gas", "is": "a molecule of MoOCl₄", "lengths_Å": {"Mo127–Cl129": 2.29}, "bonded_neighbours_Å": {"Mo127": "O128 1.65, Cl132 2.29, Cl129 2.29, Cl131 2.29, Cl130 2.29", "Cl129": "Mo127 2.29"}, "bader_charges_e": {"Mo127": 2.39, "Cl129": -0.44}, "homo_lumo_gap_eV": {"r²SCAN+rVV10": 1.66, "HSE06-D3(BJ)": 2.49}}, {"state": "the adsorbed complex", "is": "a minimum off the path, the lowest that was found with the gas whole and none of the step's bonds parted, which may lie at another site", "energy_eV": -1.93, "lengths_Å": {"Mo127–Cl129": 2.27, "Mo127–O121": 2.02, "O128–Hf101": 2.29}, "stiff_vibrations_per_cm": [3697], "bonded_neighbours_Å": {"Hf101": "O80 2.03, O113 2.09, O105 2.13, O111 2.15, O95 2.17, O89 2.25, O128 2.29", "O121": "H124 0.97, Mo127 2.02, Hf97 2.25", "Mo127": "O128 1.71, O121 2.02, Cl130 2.26, Cl129 2.27, Cl132 2.38, Cl131 2.54", "O128": "Mo127 1.71, Hf101 2.29", "Cl129": "Mo127 2.27"}, "bader_charges_e": {"Hf101": 2.73, "O121": -1.16, "Mo127": 2.51, "O128": -0.82, "Cl129": -0.41, "sum over the atoms from the gas": -0.26}, "gap_eV": {"r²SCAN+rVV10": 1.06, "HSE06-D3(BJ)": 1.98}, "dipole_e_Å": -0.18, "other_bonds_since_the_reactants": "Hf101–O128 and Hf108–Cl131 formed"}, {"state": "the path's start", "is": "a minimum", "energy_eV": -1.67, "lengths_Å": {"H124–Cl129": 2.78, "Mo127–O121": 2.18, "O121–H124": 0.97, "Mo127–Cl129": 2.29}, "other_bonds_since_the_reactants": "Hf101–Cl130 and Hf108–Cl132 formed"}, {"state": "the saddle", "is": "a saddle", "energy_eV": -1.0, "lengths_Å": {"H124–Cl129": 1.64, "Mo127–O121": 1.89, "O121–H124": 1.11, "Mo127–Cl129": 2.99}, "angles_deg": {"O121–H124–Cl129": 150, "Mo127–Cl129–H124": 50, "H124–O121–Mo127": 98, "Cl129–Mo127–O121": 61}, "imaginary_wavenumber_per_cm": 325, "stiff_vibrations_per_cm": [1558], "bonded_neighbours_Å": {"O121": "H124 1.11, Mo127 1.89, Hf97 2.23", "H124": "O121 1.11, Cl129 1.64", "Mo127": "O128 1.65, O121 1.89, Cl131 2.28, Cl132 2.36, Cl130 2.47, Cl129 2.99", "Cl129": "H124 1.64, Mo127 2.99"}, "bader_charges_e": {"O121": -1.13, "H124": 0.57, "Mo127": 2.47, "Cl129": -0.58}, "gap_eV": {"r²SCAN+rVV10": 1.35, "HSE06-D3(BJ)": 2.18}, "dipole_e_Å": -0.46, "other_bonds_since_the_reactants": "Hf101–Cl130 and Hf108–Cl132 formed"}, {"state": "the path's end", "is": "a minimum", "energy_eV": -2.24, "lengths_Å": {"H124–Cl129": 1.36, "Mo127–O121": 1.79, "O121–H124": 1.5, "Mo127–Cl129": 4.19}, "stiff_vibrations_per_cm": [1865], "bonded_neighbours_Å": {"O121": "Mo127 1.79, Hf97 2.28", "H124": "Cl129 1.36", "Mo127": "O128 1.66, O121 1.79, O95 2.32, Cl131 2.34, Cl130 2.43, Cl132 2.46", "Cl129": "H124 1.36, Hf107 2.78"}, "bader_charges_e": {"O121": -0.99, "H124": 0.45, "Mo127": 2.55, "Cl129": -0.45}, "gap_eV": {"r²SCAN+rVV10": 1.88, "HSE06-D3(BJ)": 2.9}, "dipole_e_Å": -0.34, "other_bonds_since_the_reactants": "O95–Mo127, Hf101–Cl130, Hf107–Cl129 and Hf108–Cl132 formed"}, {"state": "the surface after the step", "is": "a minimum", "lengths_Å": {"Mo127–O121": 1.75}, "bonded_neighbours_Å": {"O121": "Mo127 1.75, Hf97 2.23", "Mo127": "O128 1.66, O121 1.75, O95 2.55, Cl131 2.35, Cl130 2.42, Cl132 2.46"}, "bader_charges_e": {"O121": -0.93, "Mo127": 2.52}, "gap_eV": {"r²SCAN+rVV10": 2.18, "HSE06-D3(BJ)": 3.23}, "band_edges_from_the_vacuum_eV": {"r²SCAN+rVV10": {"highest_filled": -7.51, "lowest_empty": -5.33}, "HSE06-D3(BJ)": {"highest_filled": -8.24, "lowest_empty": -5.01}}, "dipole_e_Å": -0.36, "other_bonds_since_the_reactants": "O95–Mo127, Hf101–Cl130 and Hf108–Cl132 formed"}, {"state": "the leaving gas", "is": "a molecule of HCl", "lengths_Å": {"H124–Cl129": 1.28}, "stiff_vibrations_per_cm": [2970], "bonded_neighbours_Å": {"H124": "Cl129 1.28", "Cl129": "H124 1.28"}, "bader_charges_e": {"H124": 0.29, "Cl129": -0.29}, "homo_lumo_gap_eV": {"r²SCAN+rVV10": 7.77, "HSE06-D3(BJ)": 8.29}}]}, "structures": {"about": "Positions in Å of the reacting groups and the atoms that hold them, with the vacuum along +z. The slab is periodic in its plane, so two bonded atoms may be printed a cell apart. The minima and saddles are r²SCAN+rVV10's.", "the path's start": "O95 6.27 8.76 14.85; Hf97 8.23 9.30 14.74; Hf101 5.14 10.58 14.85; Hf107 11.27 10.83 15.05; Hf108 5.01 7.15 15.14; O121 7.99 9.01 16.88; H124 8.92 8.84 17.12; Mo127 6.84 9.10 18.72; O128 6.09 9.25 20.20; Cl129 8.55 10.51 19.32; Cl130 5.64 10.81 17.64; Cl131 7.99 7.15 19.16; Cl132 5.04 7.67 17.89", "the saddle": "O95 6.31 8.74 14.95; Hf97 8.26 9.32 14.70; Hf101 5.14 10.58 14.90; Hf107 11.27 10.84 15.06; Hf108 4.99 7.15 15.10; O121 8.13 9.27 16.92; H124 9.07 9.41 17.49; Mo127 7.02 8.77 18.36; O128 7.00 9.56 19.81; Cl129 9.89 9.41 18.92; Cl130 5.64 10.65 17.55; Cl131 7.84 6.73 18.94; Cl132 4.96 7.66 18.11", "the path's end": "O95 6.48 8.79 15.53; Hf97 8.33 9.34 14.71; Hf101 5.15 10.66 14.91; Hf107 11.30 10.86 15.16; Hf108 5.00 7.11 15.18; O121 8.29 9.99 16.89; H124 9.53 10.50 17.54; Mo127 7.01 9.09 17.77; O128 7.15 9.63 19.34; Cl129 10.80 10.88 17.89; Cl130 5.34 10.84 17.53; Cl131 8.42 7.26 18.08; Cl132 5.07 7.59 17.95"}, "notes_on_the_results": {"doubts": ["Off the path, the search met a minimum at -2.60 eV in r²SCAN+rVV10, in which bonds have already changed (Mo127–Cl131 parted). So there may be an easier way, and no value counts from it.", "In the lowest product the gas's fragment has pulled O121 away from the atoms that held it. The equation doesn't show that, and the energies include it.", "Another proposed path, which might be lower, came to nothing in DFT. It reacted in another way first."]}, "run_times": ["search for the step's paths with the learned potential PET-MAD and D3(BJ) (132 atoms): 13,844 s on 16 vCPUs (AMD EPYC).", "first guesses at the step's saddles with the learned potential PET-MAD and D3(BJ) (132 atoms): 574 s on 16 vCPUs (AMD EPYC).", "searches for saddles and their ends with a learned potential, and not DFT, 3 runs (132 atoms): 9 to 489 s each on one shared H100.", "turning groups about their bonds, with no energies: 3 s on 4 vCPUs (AMD EPYC).", "relaxations with a learned potential, and not DFT, 2 runs (130 to 132 atoms): 21 to 48 s each on one shared H100.", "checks of the proposed structures with the learned potential PET-MAD and D3(BJ), 2 runs (132 atoms): 50 to 676 s each on 8 vCPUs (AMD EPYC, Intel Xeon).", "r²SCAN+rVV10 relaxation in our DFT code, with the learned potential PET-MAD choosing the steps, 10 runs (126 to 132 atoms): 44 to 344 s each on 16 vCPUs (AMD EPYC, Intel Xeon).", "r²SCAN+rVV10 single point in our DFT code, with a search for lower electronic states, 13 runs (126 to 132 atoms): 99 to 424 s each on 16 vCPUs (AMD EPYC, Intel Xeon).", "r²SCAN+rVV10 relaxation of a molecule in our DFT code, with the learned potential PET-MAD choosing the steps, 2 runs (2 to 6 atoms): 38 to 42 s each on 8 vCPUs (Intel Xeon).", "r²SCAN+rVV10 single point of a molecule in our DFT code, with a search for lower electronic states, 2 runs (2 to 6 atoms): 14 to 60 s each on 8 vCPUs (AMD EPYC).", "r²SCAN+rVV10 search for saddles and their ends in our DFT code, with the learned potential PET-MAD choosing the steps (132 atoms): 4,108 s on 16 vCPUs (AMD EPYC).", "search for the lowest product with the learned potential PET-MAD and D3(BJ) (132 atoms): 331 s on 16 vCPUs (AMD EPYC).", "relaxations with the learned potential PET-MAD and D3(BJ) (130 atoms): 93 s on 16 vCPUs (Intel Xeon).", "rev-vdW-DF2 single point in our DFT code, with a search for lower electronic states, 2 runs (126 to 130 atoms): 54 to 92 s each on 16 vCPUs (AMD EPYC).", "RPBE single point in our DFT code, with a search for lower electronic states, 2 runs (126 to 130 atoms): 48 to 89 s each on 16 vCPUs (AMD EPYC).", "HSE06-D3(BJ) single point in our DFT code, with a search for lower electronic states, 2 runs (126 to 130 atoms): 20 to 24 s each on one H200.", "ωB97M-V single point in our DFT code, with a search for lower electronic states (130 atoms): 54 s on one H200.", "rev-vdW-DF2 single point of a molecule in our DFT code, with a search for lower electronic states, 2 runs (2 to 6 atoms): 28 to 39 s each on 8 vCPUs (AMD EPYC, Intel Xeon).", "RPBE single point of a molecule in our DFT code, with a search for lower electronic states, 2 runs (2 to 6 atoms): 12 to 21 s each on 8 vCPUs (AMD EPYC, Intel Xeon).", "HSE06-D3(BJ) single point of a molecule in our DFT code, with a search for lower electronic states, 2 runs (2 to 6 atoms): 19 to 33 s each on 8 vCPUs (AMD EPYC, Intel Xeon).", "rev-vdW-DF2 single points on 4 structures in our DFT code, with a search for lower electronic states (132 atoms): 1,026 s on 16 vCPUs (Intel Xeon).", "RPBE single points on 4 structures in our DFT code, with a search for lower electronic states (132 atoms): 915 s on 16 vCPUs (Intel Xeon).", "HSE06-D3(BJ) single points on 4 structures in our DFT code, with a search for lower electronic states (132 atoms): 98 s on one H100.", "r²SCAN+rVV10 force constants by finite differences in our DFT code, 5 runs (126 to 132 atoms): 317 to 1,317 s each on 16 vCPUs (AMD EPYC, Intel Xeon).", "r²SCAN+rVV10 force constants by finite differences in our DFT code, 2 runs (2 to 6 atoms): 22 to 194 s each on 8 vCPUs (AMD EPYC)."]}